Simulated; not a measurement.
{"title": "A matched pair for the selective deposition of Mo: MoCp₂H₂, with no inhibitor, on oxidised Mo and on SiO₂", "precursor": "MoCp₂H₂ [bis(cyclopentadienyl)dihydridomolybdenum]", "co-reactant": "H₂ [hydrogen]", "series": ["Selective deposition: MoCp₂H₂ [bis(cyclopentadienyl)dihydridomolybdenum], with no inhibitor, on two surfaces. The first is each member in turn, and the second is amorphous SiO₂ with 4.1 OH per nm²", "Selective deposition: each precursor, with no inhibitor, on two surfaces. The first is amorphous MoO₃ with 4.1 OH per nm² (a model of molybdenum's native oxide), and the second is amorphous SiO₂ with 4.1 OH per nm²"], "method": "Plane-wave PAW DFT, on periodic slabs. Learned potentials quenched any glass and proposed the poses and paths, and r²SCAN+rVV10 refined the lowest, so it gives the structures, bond lengths and charges. The other functionals' energies are single points on those structures, with hybrids only where the slab has a gap. A lower pose or path may exist, and only a few sorts of first reaction were searched.", "known_errors": "Such calculations failed our test of whether they predict a measured selectivity. A kinetic rule, which we fixed beforehand, turned their energies into a call of growth on one surface, on the other, or with no selectivity. It was right for 22 of 50 published cases (44%), where always saying “no selectivity” is right for 25. Of the 25 selective cases it got 6 and had 3 backwards, and it called 9 of the other 25 selective. Where all the functionals agreed it was right for 19 of 38. On 24 further cases it got 11, as does that same guess. This tests the slabs, the energies and that rule together, and says nothing of any one energy's accuracy. The simpler comparisons of rates that are given here weren't tested themselves, and neither they nor the methods' agreement should be read as a forecast of whether or where a film grows. Each surface is one small, ideal patch, which is taken to stay as it is. A rate is that of the most reactive site that was found, however scarce, so a face with few such sites can seem as reactive as one with many. Steps, grain boundaries, dirt, later reactions, the precursor's decomposition in the gas and the growth of nuclei are left out, so a ratio of first steps' rates isn't a film's selectivity. This method's transition states missed our check against measurements: r²SCAN+rVV10 put 18 of 19, mostly of small molecules on silicon and metals, lower against the gas than experiments do, and was off by 0.38 eV on average (76% of their mean size, or 3.7 decades in a rate at 250 °C), and rev-vdW-DF2 by 0.30 eV (59%). A second check judged r²SCAN+rVV10's mean errors by pass marks that we fixed beforehand. Its measurements are mostly of small molecules, and its desorptions mostly of weakly bound ones, near 200 K. The 55 free-energy barriers to desorption from metals were 22% off, mostly too high, which passes, but is no better than guessing one value for all (rev-vdW-DF2 was 30% off, mostly too low, and misses). Without Au and Ag r²SCAN+rVV10's error is 32%, which would miss. The 31 on bare oxides and graphite were 18% off, which passes (rev-vdW-DF2 was 29% off, and misses). The 20 prefactors of desorption were 1.5 decades off, mostly too high, which only just passes, but is no better than guessing one value for all. The 16 free-energy barriers to a first reaction on metals were 26% off, mostly too low, which misses (rev-vdW-DF2 was 26% off, mostly too low, and misses). The 14 free-energy barriers to a layer's decomposition on metals were 51% off, mostly too high, which misses, and is no better than guessing one value for all (rev-vdW-DF2 was 50% off, and misses). The worst was four times too high, in a perfect layer that left its fragments no free site, and 3 more layers gave no value. The 10 chances that a precursor reacts at a collision were 4.2 decades off, too high in 8, which misses, and is no better than guessing one value for all (rev-vdW-DF2 was 4.0 decades off, too high in 8, and misses). About half of those references are our estimates from the dose that saturates a face, whereas the calculation is for its best site. The 12 chances that H₂ or CH₄ reacts at a collision with a metal were 1.6 decades off, too high in 12, which passes (rev-vdW-DF2 was 1.0 decades off, too high in 10, and passes). The 43 full layers' densities were 27% off, which misses. On metals the outcome was right for 42 of 43 molecules that react on heating, and 18 of 27 that leave whole, which misses. Another 5 of its slowest cases hadn't ended. No rate was checked for a precursor of Mo, Ru or Hf, on a native oxide, or for any precursor on a layer. The SiO₂ slab isn't in its lowest form. The values here count from the slab as it was prepared, unless they say otherwise.", "definitions": "Energies are electronic ones, in eV, with no zero-point term. A binding energy, a top and a reaction energy count from the surface and the molecule apart, and are negative where they lie lower. A reaction's top is its highest saddle, or what stands in for one, and its products may lie higher still. Its barrier is that top above the whole molecule's bound state, as it's given. No barrier was searched between that state and the gas or a path's start, so the desorption barrier is taken as the binding's size. A reaction's values are those of the site where its path was followed, and its product may lie lower at another. A table of the fastest reaction's rates takes each method's own fastest at each temperature. A star marks what is bound to the surface, and ·H a molecule or ligand that has taken up a hydrogen.", "rates": {"about": "Rates are by transition-state theory, from each named method's energies on r²SCAN+rVV10's structures, with a value for each temperature. The spread is the range of the methods' logarithms. rev-vdW-DF2 and optB88-vdW are close kin, so their agreement shows little. Gases are ideal, with their translation, rigid rotation, symmetry number and spin. Calculated vibrations are r²SCAN+rVV10's harmonic ones, of the whole molecule and of the surface's light atoms that it engages. A small imaginary one counts as real, and any under 50 cm⁻¹ is raised to that. Estimated vibrations come from a rule of ours, which turns a gas's rigid motions into soft vibrations and is fitted to calculated ones, so their prefactors are only typical ones. On 919 calculated states, most of them outside that fit, it misses the free energy's thermal part by 12% on average (about 13-fold in a rate at 280 °C), and by far more with bulky ligands, so it's shifted to match a like calculated state where there is one. Where H₂ meets a precursor's fragment, the estimate for a top or an added product is instead the median of the like calculated ones, which misses those by 7% on average. Every site is taken to cover 0.2 nm², to match the calculated one, to ignore its neighbours and to trap each molecule that strikes it while it's empty. Desorption follows from that by detailed balance. “At once” marks a constant over kT/h, about 10¹³ s⁻¹, where this theory fails and no spread is given. A reaction's rate is how fast an unreacted site is converted for good, if that were its only reaction. A product can fall back until its by-product leaves, or until a further step uses it up, which is assumed to take a second. Only the time that a site spends unreacted is counted, so a rate can exceed that step's. The rate includes the wait for a molecule, so it can't exceed the collisions, and methods that all reach that limit may still differ on the barrier. Tunnelling, other conformers and a weakly bound molecule's free gliding are left out, so the spread isn't the whole error. These are single steps on an ideal face, and not rates of growth.", "celsius": [150, 250, 350], "pressures_Pa": {"precursor": 10, "co-reactant": 100}}, "surfaces": {"oxidised Mo": {"is": "amorphous MoO₃ with 4.1 OH per nm² (a model of molybdenum's native oxide)", "note": "This is one patch of 1.5 nm² of one glass, whose sites differ from each other and from other patches'. It has a hollow about 5 Å deep. All of its Mo is Mo(VI), where a real native oxide has lower oxides and the metal beneath it, which can take or give electrons.", "slab's_band_edges_from_the_vacuum_eV": {"r²SCAN+rVV10": {"highest_filled": -8.36, "lowest_empty": -6.07}, "HSE06-D3(BJ)": {"highest_filled": -9.15, "lowest_empty": -5.84}}}, "SiO₂": {"is": "amorphous SiO₂ with 4.1 OH per nm²", "note": "This is one patch of 1.5 nm² of one glass, whose sites differ from each other and from other patches'. It has strained small rings, and hollows about 5 Å deep.", "slab's_band_edges_from_the_vacuum_eV": {"r²SCAN+rVV10": {"highest_filled": -8.15, "lowest_empty": -1.93}, "HSE06-D3(BJ)": {"highest_filled": -9.09, "lowest_empty": -1.75}}}}, "precursor_on_the_clean_surfaces": {"oxidised Mo": {"cell": "1.46 nm², 105 atoms before the gas, 1×1 k-points and 540 eV", "doubts": ["Some of these results are doubtful; see the notes after them."], "whole_molecule": {"held_by": "1 bond between its Mo and the face's O", "shortest_distances_Å": {"its Mo to the face's O": 2.14}, "bader_charge_of_the_bound_molecule_e": 1.64, "binding_energy_eV": {"r²SCAN+rVV10": -2.12, "rev-vdW-DF2": -1.67, "optB88-vdW": -2.05, "HSE06-D3(BJ)": -2.42, "spread": "0.75 eV (35%)"}, "vibrations": "calculated", "desorption": {"log10_prefactor_per_second_at_250_C": 18.6, "log10_rate_constant_per_second": {"r²SCAN+rVV10": [-4.1, 0.2, 3.2], "rev-vdW-DF2": [1.2, 4.6, 6.8], "optB88-vdW": [-3.3, 0.9, 3.7], "HSE06-D3(BJ)": [-7.7, -2.6, 0.8], "spread": [8.9, 7.2, 6.0]}}}, "fastest_reaction_by_r²SCAN+rVV10_at_250_C": {"equation": "MoCp₂H₂ → MoH(C₅H₅)₂* + H*", "doubts": ["Some of these results are doubtful; see the notes after them."], "sort": "scission of its Mo–H bond", "lengths_at_its_top_Å": {"Mo–H, parting": 2.49, "Mo–O, forming": 2.01, "H–Mo, forming": 1.72}, "bader_charge_of_the_gas's_atoms_at_its_end_e": 0.81, "barrier_eV": {"r²SCAN+rVV10": 1.35, "rev-vdW-DF2": 0.89, "optB88-vdW": 1.05, "HSE06-D3(BJ)": 1.62, "spread": "0.73 eV (54%)"}, "top_eV": {"r²SCAN+rVV10": -0.76, "rev-vdW-DF2": -0.78, "optB88-vdW": -1.0, "HSE06-D3(BJ)": -0.8, "spread": "0.24 eV (32%)"}, "reaction_energy_eV": {"r²SCAN+rVV10": -0.86, "rev-vdW-DF2": -0.81, "optB88-vdW": -1.03, "HSE06-D3(BJ)": -0.96, "spread": "0.22 eV (26%)"}, "vibrations": "calculated", "log10_prefactor_per_second_at_250_C": 13.0, "notes_on_the_results": {"doubts": ["By r²SCAN+rVV10 at 250 °C its product mostly falls back, so its rate rests on the assumed further step, and would be higher if that is quicker."]}}, "log10_rate_of_the_fastest_reaction_per_site_per_second": {"r²SCAN+rVV10": [-14.2, -11.5, -9.7], "rev-vdW-DF2": [-8.1, -9.1], "optB88-vdW": [-11.3, -9.1, -7.8], "HSE06-D3(BJ)": [-16.5, -13.3, -11.2]}, "other_reactions": [{"equation": "O–H* + MoCp₂H₂ → O–MoH(C₅H₅)₂* + H₂", "r²SCAN+rVV10": {"reaction_energy_with_the_by_product_in_the_gas_eV": -1.48}, "notes_on_the_results": {"doubts": ["No path was found."]}}, {"equation": "O–H* + MoCp₂H₂ → O–MoH₂(C₅H₅)* + CpH", "r²SCAN+rVV10": {"reaction_energy_with_the_by_product_in_the_gas_eV": -0.51, "the_same_with_the_product_settled_to_a_lower_form_which_the_rates_do_not_use_eV": -0.62}, "notes_on_the_results": {"doubts": ["No path was found."]}}], "notes_on_the_results": {"doubts": ["D3's coefficients for Mo switch near these structures, by a step of about 0.17 eV for each such atom, so HSE06-D3(BJ)'s values are less sure."]}}, "SiO₂": {"cell": "1.45 nm², 101 atoms before the gas, 1×1 k-points and 540 eV", "whole_molecule": {"held_by": "3 dihydrogen bonds between its H and the face's H", "shortest_distances_Å": {"its H to the face's H": 1.71}, "bader_charge_of_the_bound_molecule_e": 0.11, "binding_energy_eV": {"r²SCAN+rVV10": -1.25, "rev-vdW-DF2": -1.16, "optB88-vdW": -1.42, "HSE06-D3(BJ)": -1.36, "ωB97M-V": -1.31, "spread": "0.26 eV (21%)"}, "vibrations": "calculated", "desorption": {"log10_prefactor_per_second_at_250_C": 17.3, "log10_rate_constant_per_second": {"r²SCAN+rVV10": [3.9, 6.5, 8.2], "rev-vdW-DF2": [5.0, 7.4, 9.0], "optB88-vdW": [1.9, 4.9, 6.9], "HSE06-D3(BJ)": [2.5, 5.4, 7.3], "ωB97M-V": [3.2, 5.9, 7.7], "spread": [3.1, 2.5, 2.1]}}}, "fastest_reaction_by_r²SCAN+rVV10_at_250_C": {"equation": "O–H* + MoCp₂H₂ → O–MoH(C₅H₅)₂* + H₂", "doubts": ["Some of these results are doubtful; see the notes after them."], "sort": "exchange of its H with the face's O–H", "lengths_at_its_top_Å": {"O–H, parting": 2.14, "Mo–H, parting": 2.48, "H–H, forming": 0.76, "Mo–O, forming": 2.92}, "barrier_eV": {"r²SCAN+rVV10": 1.46, "rev-vdW-DF2": 1.37, "optB88-vdW": 1.24, "HSE06-D3(BJ)": 1.62, "ωB97M-V": 1.51, "spread": "0.38 eV (26%)"}, "top_eV": {"r²SCAN+rVV10": 0.21, "rev-vdW-DF2": 0.21, "optB88-vdW": -0.17, "HSE06-D3(BJ)": 0.25, "ωB97M-V": 0.2, "spread": "0.42 eV (200%)"}, "reaction_energy_with_the_by_product_in_the_gas_eV": {"r²SCAN+rVV10": -0.87, "rev-vdW-DF2": -0.86, "optB88-vdW": -1.23, "HSE06-D3(BJ)": -0.81, "ωB97M-V": -0.92, "spread": "0.42 eV (48%)"}, "desorption_barrier_of_the_by_product_eV": {"r²SCAN+rVV10": 0.06, "rev-vdW-DF2": 0.06, "optB88-vdW": 0.08, "HSE06-D3(BJ)": 0.08, "ωB97M-V": 0.08, "spread": "0.02 eV"}, "vibrations": "calculated", "log10_prefactor_per_second_at_250_C": 13.0, "notes_on_the_results": {"doubts": ["Bonds changed as its surface was relaxed, so that may differ from its description."]}}, "log10_rate_of_the_fastest_reaction_per_site_per_second": {"r²SCAN+rVV10": [-3.8, -2.7, -2.3], "rev-vdW-DF2": [-3.3, -2.7, -2.3], "optB88-vdW": [-1.0, 0.9, 0.8], "HSE06-D3(BJ)": [-5.5, -3.2, -2.7], "ωB97M-V": [-4.3, -2.7, -2.3], "spread": [4.5, 4.1, 3.5]}, "other_reactions": [{"equation": "O–H* + MoCp₂H₂ → O–MoH₂(C₅H₅)* + CpH", "r²SCAN+rVV10": {"top_eV": 0.04, "reaction_energy_with_the_by_product_in_the_gas_eV": 1.22}}]}}, "co_reactant_on_the_clean_surface": {"oxidised Mo": {"cell": "1.46 nm², 105 atoms before the gas, 1×1 k-points and 540 eV", "doubts": ["Some of these results are doubtful; see the notes after them."], "whole_molecule": {"held_by": "no bond or hydrogen bond, going by distances", "shortest_distances_Å": {"its H to the face's H": 2.06}, "bader_charge_of_the_bound_molecule_e": 0.01, "binding_energy_eV": {"r²SCAN+rVV10": -0.12, "rev-vdW-DF2": -0.12, "optB88-vdW": -0.14, "HSE06-D3(BJ)": -0.16, "ωB97M-V": -0.12, "spread": "0.04 eV (33%)"}, "vibrations": "calculated", "desorption": {"log10_rate_constant_per_second": {"r²SCAN+rVV10": ["at once", "at once", "at once"], "rev-vdW-DF2": ["at once", "at once", "at once"], "optB88-vdW": [12.8, 12.9, 13.0], "HSE06-D3(BJ)": [12.6, 12.7, 12.8], "ωB97M-V": ["at once", "at once", 13.1]}}}, "fastest_reaction_by_r²SCAN+rVV10_at_250_C": {"equation": "OH* + H₂ → H* + H₂O", "doubts": ["Its top is the highest structure on the lowest way through all that DFT's search calculated, and may be no true saddle.", "Some of these results are doubtful; see the notes after them."], "sort": "condensation of its H–H with the face's O–H group", "lengths_at_its_top_Å": {"H–H, parting": 1.04, "H–O, forming": 1.22, "Mo–H, forming": 2.0}, "barrier_eV": {"r²SCAN+rVV10": 1.15, "rev-vdW-DF2": 1.14, "optB88-vdW": 1.17, "HSE06-D3(BJ)": 1.1, "ωB97M-V": 1.41, "spread": "0.31 eV (27%)"}, "top_eV": {"r²SCAN+rVV10": 1.03, "rev-vdW-DF2": 1.02, "optB88-vdW": 1.03, "HSE06-D3(BJ)": 0.94, "ωB97M-V": 1.29, "spread": "0.35 eV (34%)"}, "reaction_energy_with_the_by_product_in_the_gas_eV": {"r²SCAN+rVV10": 1.98, "rev-vdW-DF2": 1.87, "optB88-vdW": 1.92, "HSE06-D3(BJ)": 1.58, "ωB97M-V": 1.69, "spread": "0.40 eV (20%)"}, "desorption_barrier_of_the_by_product_eV": {"r²SCAN+rVV10": 1.81, "rev-vdW-DF2": 1.64, "optB88-vdW": 1.67, "HSE06-D3(BJ)": 1.67, "ωB97M-V": 1.6, "spread": "0.21 eV (12%)"}, "vibrations": "calculated", "log10_prefactor_per_second_at_250_C": 10.7, "notes_on_the_results": {"doubts": ["An approximate top stands in for its transition state, so its rate is rough."]}}, "log10_rate_of_the_fastest_reaction_per_site_per_second": {"rev-vdW-DF2": [-14.7, -11.6, -8.6], "optB88-vdW": [-15.0, -12.1, -9.0], "HSE06-D3(BJ)": [-11.1, -8.8, -6.3], "ωB97M-V": [-13.1, -10.0, -7.5]}, "other_reactions": [{"equation": "H₂ → H* + H*", "doubts": ["Some of these results are doubtful; see the notes after them."], "r²SCAN+rVV10": {"top_eV": 1.52, "reaction_energy_eV": 1.02}, "notes_on_the_results": {"doubts": ["At 250 °C its product mostly falls back.", "Its reaction energy is that of a lower form of the product, to which no way was calculated."]}}], "notes_on_the_results": {"doubts": ["D3's coefficients for Mo switch near these structures, by a step of about 0.18 eV for each such atom, so HSE06-D3(BJ)'s values are less sure."]}}}, "co_reactant_on_what_the_precursor_leaves_at_250_C": {"SiO₂": {"the_fragment": "It's the product of O–H* + MoCp₂H₂ → O–MoH(C₅H₅)₂* + H₂. The fragment is taken as given. By r²SCAN+rVV10 at 250 °C and 10 Pa it forms at 10^-2.7 s⁻¹ for each site. That first reaction has doubts of its own. An atom that is called the face's may be the fragment's.", "cell": "1.45 nm², 122 atoms before the gas, 1×1 k-points and 540 eV", "whole_molecule": {"held_by": "no bond or hydrogen bond, going by distances", "shortest_distances_Å": {"its H to the face's H": 2.27}, "bader_charge_of_the_bound_molecule_e": 0.0, "binding_energy_eV": {"r²SCAN+rVV10": -0.14, "rev-vdW-DF2": -0.14, "optB88-vdW": -0.16, "HSE06-D3(BJ)": -0.17, "ωB97M-V": -0.14, "spread": "0.03 eV (21%)"}, "vibrations": "calculated", "desorption": {"log10_prefactor_per_second_at_250_C": 13.1, "log10_rate_constant_per_second": {"r²SCAN+rVV10": [12.6, 12.7, 12.7], "rev-vdW-DF2": [12.6, 12.7], "optB88-vdW": [12.3, 12.6], "HSE06-D3(BJ)": [12.2, 12.4], "ωB97M-V": [12.6, 12.7]}}}, "fastest_reaction_by_r²SCAN+rVV10_at_250_C": {"equation": "MoH(C₅H₅)₂* + H₂ → MoH₂(C₅H₅)₂* + H*, with that H on an atom that held the fragment, and then MoC₁₀H₁₂ leaves to the gas", "doubts": ["Its top is the highest structure on the lowest way through all that DFT's search calculated, and may be no true saddle.", "Some of these results are doubtful; see the notes after them."], "sort": "scission of its H–H bond across the fragment's bond to the face", "lengths_at_its_top_Å": {"H–H, parting": 0.76, "H–O, forming": 2.15, "Mo–H, forming": 2.48}, "barrier_eV": {"r²SCAN+rVV10": 1.22, "rev-vdW-DF2": 1.21, "optB88-vdW": 1.22, "HSE06-D3(BJ)": 1.23, "ωB97M-V": 1.26, "spread": "0.05 eV (4%)"}, "top_eV": {"r²SCAN+rVV10": 1.08, "rev-vdW-DF2": 1.07, "optB88-vdW": 1.06, "HSE06-D3(BJ)": 1.07, "ωB97M-V": 1.12, "spread": "0.06 eV (6%)"}, "reaction_energy_with_the_by_product_in_the_gas_eV": {"r²SCAN+rVV10": 0.87, "rev-vdW-DF2": 0.86, "optB88-vdW": 1.23, "HSE06-D3(BJ)": 0.81, "ωB97M-V": 0.92, "spread": "0.42 eV (48%)"}, "desorption_barrier_of_the_by_product_eV": {"r²SCAN+rVV10": 1.19, "rev-vdW-DF2": 1.1, "optB88-vdW": 1.38, "HSE06-D3(BJ)": 1.29, "ωB97M-V": 1.21, "spread": "0.28 eV (24%)"}, "vibrations": "calculated", "log10_prefactor_per_second_at_250_C": 11.6, "notes_on_the_results": {"doubts": ["An approximate top stands in for its transition state, so its rate is rough.", "Its by-product was taken away and the rest relaxed. A short scan of any bond that held it met nothing harder than the reaction itself, but no saddle was searched for, so the rate is an upper limit."]}}, "log10_rate_of_the_fastest_reaction_per_site_per_second": {"r²SCAN+rVV10": [-9.2, -6.6, -4.8], "rev-vdW-DF2": [-9.0, -6.5, -4.7], "optB88-vdW": [-8.9, -6.4, -4.6], "HSE06-D3(BJ)": [-9.0, -6.4, -4.7], "ωB97M-V": [-9.7, -7.0, -5.1], "spread": [0.8, 0.6, 0.5]}, "other_reactions": [{"equation": "MoH(C₅H₅)₂* + H₂ → MoH₂(C₅H₅)* + CpH", "doubts": ["Some of these results are doubtful; see the notes after them."], "r²SCAN+rVV10": {"top_eV": 1.73, "reaction_energy_with_the_by_product_in_the_gas_eV": 2.04}, "notes_on_the_results": {"doubts": ["Its top is a constrained structure, and no saddle."]}}]}}, "comparison": {"about": "These are calculated steps on ideal slabs, and no forecast of whether or where a film grows, even where the methods agree. A rule that we built on such steps called 22 of 50 published cases of selective deposition rightly (44%), where always saying “no selectivity” gets 25. What follows comes from the same states as the rates above. The precursor's uptake is how often an empty site gains it for at least a second. Where the bound molecule stays that long, every collision is assumed to count, less any that a calculated saddle before that state turns back. Otherwise it's the collisions times the chance of its likeliest reaction that leaves its central atom there. It has a range where a product can fall back or carry that atom off, or where the whole molecule, if it ignored its neighbours, would fill most sites but leaves within a second, as the further step that uses that state up takes a second or no time. Where r²SCAN+rVV10 has a by-product leave within that second, its calculated exit is the further step, and gives no range.", "log10_of_the_precursor's_uptake_on_oxidised Mo_over_that_on_SiO₂": {"r²SCAN+rVV10": ["0.0 to 7.5", "-4.8 to 6.9", "-6.3 to 6.5"], "rev-vdW-DF2": ["-6.1 to 7.5", "-5.3 to 6.8", "-6.7 to 5.9"], "optB88-vdW": ["0.0 to 2.9", "-6.8 to 3.2", "-8.0 to 3.4"], "HSE06-D3(BJ)": ["0.0 to 8.0", 7.3, "-5.1 to 6.8"], "spread": [6.1, 14.1, 3.4]}, "at_250_C": "By r²SCAN+rVV10, on oxidised Mo the precursor is taken up by reacting (MoCp₂H₂ → MoH(C₅H₅)₂* + H*), at about 10^-8 s⁻¹, or at about 10^4 s⁻¹ if the whole molecule, which fills most sites but leaves within a second, is used up at once. On oxidised Mo that uptake is an empty site's, but most sites hold the whole molecule, and so react at about 10^-11 s⁻¹. On oxidised Mo that reaction may have an easier way than the one that is given, so the rate may be too low. On oxidised Mo a reaction whose path wasn't found could be faster. On SiO₂ the precursor is taken up by reacting (O–H* + MoCp₂H₂ → O–MoH(C₅H₅)₂* + H₂), at about 10^-3 s⁻¹. Its calculated uptake is left undecided between the two by r²SCAN+rVV10, rev-vdW-DF2 and optB88-vdW, but at least tenfold faster on oxidised Mo by HSE06-D3(BJ)."}, "run_times": {"about": "Measured hours of all the calculations that this pair draws on, most of which other records share. A card is a GPU.", "programs": ["dft", "dft", "PET-MAD-S 1.6.0", "simple-dftd3 1.7"], "r²SCAN+rVV10": {"core_hours": 1388.67}, "rev-vdW-DF2": {"core_hours": 30.54}, "optB88-vdW": {"core_hours": 28.39}, "HSE06-D3(BJ)": {"core_hours": 51.82, "card_hours": 0.15}, "ωB97M-V": {"core_hours": 52.6, "card_hours": 0.35}, "searches, and other runs": {"core_hours": 389.38, "card_hours": 0.31}}}